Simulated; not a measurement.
{"formula": "AlSb", "space_group": "F-43m", "property": "relaxed structure and ground state", "method": {"name": "r²SCAN", "program": "ABINIT 10.8.3", "in_general": "The crystal is relaxed with density functional theory in ABINIT, a plane-wave PAW code, using r²SCAN, a meta-GGA functional, with spin. DFT starts from a learned potential's guess (PET-MAD or PET-OMat) where that lies near the starting structure, and from the starting structure too where the guess goes far. A few collinear magnetic orders are tried wherever a moment survives, and the relaxation keeps the starting symmetry unless such an order lowers it. All this is at 0 K, for perfectly ordered crystals, without zero-point energy, spin–orbit coupling, a Hubbard U or long-range dispersion forces. ABINIT's PAW files are the JTH set, which was made with PBE."}, "structure": {"cell": {"a": 6.175}, "sites": [["Al", "4a", 0, 0, 0], ["Sb", "4c", 0.25, 0.25, 0.25]], "relaxed_in": "r²SCAN", "starting_structure": "a measured one from the Crystallography Open Database", "before_relaxation": {"space_group": "F-43m", "cell": {"a": 6.126}, "sites": [["Al", "4a", 0, 0, 0], ["Sb", "4c", 0.25, 0.25, 0.25]]}}, "values": {"volume_Å3_per_atom": 29.44, "density_g_per_cm3": 4.2, "formation_energy_eV_per_atom": -0.277, "band_gap_eV": 1.5, "least_direct_gap_eV": 2.02, "magnetic_order": "none"}, "measured": ["Measured at an unlisted temperature: a = 6.135 Å (Wyckoff, Crystal Structures, volume 1, 1963; COD 9008832). The relaxed volume is 2.0% larger.", "The calculation began from the structure of COD 1010152 (Owen and Preston, Proceedings of the Physical Society of London, 1923, doi:10.1088/1478-7814/36/1/339)."], "notes_on_the_results": {"notes": ["Relaxed AlSb: space group F-43m, 2 atoms in the primitive cell, 29.44 Å³ per atom, 4.20 g/cm³", "Neighbours: Al has 4 Sb at 2.67 Å [tetrahedron]. Sb has 4 Al at 2.67 Å [tetrahedron].", "Formation energy: −0.277 eV per atom, from fcc Al (space group Fm-3m) and rhombohedral Sb (space group R-3m).", "Magnetism: no moments survive from a start with parallel spins.", "Band gap (r²SCAN): 1.50 eV, indirect, from Γ to a point near k = (0.86, 0, 0). The least direct gap is 2.02 eV, at Γ. Here k is in the reciprocal axes of the conventional cell."]}, "run_times": {"this_calculation": ["ABINIT, r²SCAN single point, 2 runs (2 atoms): 34 s (7×7×7 k-mesh) and 48 s (5×5×5 k-mesh, spin-polarised, light settings) on 16 vCPUs (AMD EPYC).", "The learned potential PET-OMat, finite-difference Hessian to precondition DFT's relaxation (2 atoms): 9 s on 4 vCPUs (AMD EPYC).", "ABINIT, r²SCAN relaxation (2 atoms, 5×5×5 k-mesh, 3 steps): 63 s on 16 vCPUs (AMD EPYC).", "ABINIT, r²SCAN single point with band energies (2 atoms, 6×6×6 k-mesh, bands at 70 k-points): 37 s on 16 vCPUs (AMD EPYC).", "Together these used 49 vCPU-minutes."]}}